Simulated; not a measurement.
{"formula": "PdIr2F9", "space_group": "P321", "property": "electric field gradients and quadrupole couplings", "method": {"name": "r²SCAN", "program": "dft", "known_error": "These runs use the DFT code's usual PAW data, as the ground state did."}, "notes": ["The gradients are for atoms at rest. Vzz is the tensor's principal value of largest size. A coupling is the size of eQVzz/h, for the isotope's tabulated quadrupole moment Q (Stone, IAEA, INDC(NDS)-0833, 2021). A site's number counts its element's sites in the structure's order.", "Spin–orbit coupling is left out, which can move the gradients at and beside Ir. In our tests it moved some heavy elements' by next to nothing, and Bi's in Bi₂Se₃ by over half.", "The gradients are those of the magnetic state, whose order, uneven filling of the orbitals or slight distortion can give a site a gradient or an asymmetry that the structure's symmetry forbids. Where it makes a site's atoms differ, the largest is given. An NQR line leaves out the hyperfine field of that order, which would split it.", "The gradient at Ir depends on how its open d shell is filled, which spin–orbit coupling, left out here, can change. In our tests on four salts of Fe with nearly degenerate d orbitals, the splittings were mostly 1.6 to 3 times too large.", "The remaining notes are on the crystal's structure and ground state.", "Without a U, r²SCAN can turn an insulating oxide or halide with moments into a metal.", "The magnetic orders were compared without spin–orbit coupling, which is strong on Ir, and can change which is lowest.", "r²SCAN can give a metal moments that are too large, or that the real one lacks, and can choose the wrong order."], "caution": "Some of these results are doubtful; see the notes after them.", "structure": {"cell": {"a": 5.054, "c": 7.383}, "sites": [["Pd", "1a", 0, 0, 0], ["Ir", "2d", "1/3", "2/3", 0.3462], ["F", "3f", 0.6547, 0, 0.5], ["F", "6g", 0.0353, 0.3502, 0.1912]], "relaxed_in": "r²SCAN", "starting_structure": "a calculated one, made by putting other elements into a structure from the Materials Project or the Crystallography Open Database and relaxing it with the learned potential PET-OMat"}, "values": {"sites": {"Pd": {"Vzz_1e21_V_per_m2": null}, "Ir": {"Vzz_1e21_V_per_m2": 15.9, "asymmetry": 0.0, "Vzz_axis": "along c", "isotope": "191Ir", "quadrupole_coupling_size_MHz": 314, "highest_NQR_line_MHz": 157}, "F1": {"Vzz_1e21_V_per_m2": 17.7, "asymmetry": 0.38}, "F2": {"Vzz_1e21_V_per_m2": 19.1, "asymmetry": 0.27}}}, "ground_state": {"method": "r²SCAN", "program": "dft", "energy_above_hull_meV_per_atom": 45, "magnetic_order": "ferromagnetic"}, "notes_on_the_results": {"notes": ["In 10²¹ V/m², Vzz comes out as +6.24 (asymmetry 0.00) at Pd. That isn't given as a value, since it's what is left of large parts that cancel, on which our codes have disagreed.", "By Löwdin's projections in the DFT code, Ir's d orbitals hold 6.89 electrons, and dxy + dx²−y² − (dxz + dyz)/2 − dz² is +0.23, with z along the axis of Vzz. These counts move charge from anions to cations, so they compare only between sites with like neighbours, and to about 0.03 electron. A positive imbalance makes Vzz more positive, but uneven p orbitals, which aren't counted, often outweigh it.", "The gradient at Ir is less sure than the known error says.", "At F1 and F2, a coarser mesh of k-points may change the gradient by up to a quarter, or by 0.04 × 10²¹ V/m² where it is small.", "The remaining notes are on the crystal's structure and ground state.", "The Pd ions lie on a symmetry axis and, by a rough count from the net moment, may have their d level partly filled. Uniform strains that split it led to no clearly lower state, but no run started from a Jahn–Teller distortion that alternates from ion to ion. So r²SCAN could have missed a gap that needs such a distortion, or an order of the orbitals or charges.", "The ground state's Fermi level lies about 0.3 eV below a gap of about 0.6 eV, with 1 hole between them for every 12 atoms.", "We don't give the band gap with spin–orbit coupling, which is in doubt."]}, "run_times": {"this_property": ["r²SCAN single point with electric field gradients (12 atoms, 1,521 k-points, spin-polarised): 4.7 min on 4 vCPUs (Intel Xeon).", "r²SCAN single point with electric field gradients on a coarser k-mesh as a check (12 atoms, 700 k-points, spin-polarised): 2.9 min on 4 vCPUs (Intel Xeon).", "r²SCAN single point (12 atoms, 700 k-points, spin-polarised): 33 s on 16 vCPUs (AMD EPYC).", "Together these used 39 vCPU-minutes."]}}